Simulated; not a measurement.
{"formula": "C6H7ClN2O2", "space_group": "P-1", "property": "relaxed structure and formation energy", "method": {"name": "r²SCAN+rVV10", "program": "dft", "known_error": "On molecular and organic crystals with hydrogen in our tests, none with a Hubbard U, it put 14 formation energies 0.1 eV per atom below their measured enthalpies, and made volumes 5% too small, on average. Its competing phases and elements may have used any of our builds. Put on one zero, their energies agreed within 0.13 meV per atom in nine of ten, but about one magnetic run in fifty ended in another state."}, "notes": ["The hull is built from a list of measured and predicted phases of these elements, in the same method. Most of those were relaxed by a learned potential and then loosely by DFT, which in a few left the potential's cell as it was.", "The formation energy leaves out zero-point energy, which matters with so much hydrogen, and in our tests those of compounds rich in N–H bonds lay 0.06 to 0.19 eV per atom below their measured enthalpies.", "The cohesive energy is relative to free atoms, and not to free molecules.", "An organic compound can lie far above the hull and still keep, since its bonds change only over high barriers.", "The groups are judged by their atoms' distances, and leave out bonds to metals.", "A label such as C1 counts that element's sites, in the structure's order.", "The formation energy is relative to graphite, H₂ molecules, O₂ molecules, N₂ molecules and Cl₂ molecules.", "In a crystal of molecules, the gap in r²SCAN+rVV10 was typically 35 to 45% narrower than by G₀W₀ in our tests."], "values": {"formation_energy_eV_per_atom": -0.213, "energy_above_hull_meV_per_atom": 369, "cohesive_energy_eV_per_atom": 4.61, "band_gap_eV": 2.8, "gap_is_direct": false, "least_direct_gap_eV": 2.82, "density_g_per_cm3": 1.64, "volume_Å3_per_atom": 9.83, "magnetic_order": "none", "covalent_groups_of_non_metals_per_formula_unit": {"C6H7N2O2": 1}, "dimensions_of_bonding": 0, "is_polar": false, "nearest_neighbours_Å": {"H–N": 1.03, "C–H": 1.08, "O–N": 1.22, "C–C": 1.38, "H–Cl": 2.09}, "neighbours": {"C1, C3, C4, C5, C7, C8, C9 and C12": "1 H at 1.08 to 1.09 Å and 2 C at 1.38 to 1.39 Å (C–C–C 117 to 120°)", "C2, C6, C10 and C11": "2 C at 1.38 to 1.39 Å and 1 N at 1.45 to 1.46 Å", "H1, H3, H7, H10 and H13": "1 N at 1.04 to 1.05 Å, facing 1 Cl at 2.09 to 2.17 Å (N–H···Cl 162 to 172°)", "H2, H4, H5, H6, H8, H9, H11 and H12": "1 C at 1.08 to 1.09 Å", "H14": "1 N at 1.03 Å, facing 1 Cl at 2.41 Å (N–H···Cl 161°)", "O1, O2, O3 and O4": "1 N at 1.22 to 1.23 Å", "N1 and N4": "3 H at 1.03 to 1.05 Å and 1 C at 1.45 to 1.46 Å", "N2 and N3": "2 O at 1.22 to 1.23 Å (124° apart) and 1 C at 1.46 Å", "Cl1": "3 H (1 at 2.12, 1 at 2.13 and 1 at 2.17 Å)", "Cl2": "2 H at 2.09 and 2.13 Å (92° apart)"}, "lowest_mixture_of_other_formulas": [{"formula": "NH4Cl", "space_group": "P-43m", "share_of_atoms": 0.333, "formation_energy_eV_per_atom": -0.706, "structure_is_from": "the Materials Project"}, {"formula": "NH4HCO3", "space_group": "Pccn", "share_of_atoms": 0.278, "formation_energy_eV_per_atom": -0.965, "structure_is_from": "the Materials Project"}, {"formula": "C", "share_of_atoms": 0.278}, {"formula": "C3H3O3N3", "space_group": "C2/c", "share_of_atoms": 0.111, "formation_energy_eV_per_atom": -0.711, "structure_is_from": "the Materials Project"}], "energy_above_that_mixture_meV_per_atom": 369}, "measured": ["Measured at an unlisted temperature: a = 6.994 Å, b = 7.861 Å, c = 14.671 Å, α = 87.08°, β = 81.81° and γ = 73.60° (Thangarasu et al., Acta Crystallographica E, 2011; COD 2231214). The relaxed volume is 7.6% smaller. In the measured cell, the relaxed fractional coordinates put every atom but H within 0.13 Å of its measured place, and every H within 0.26 Å. A measured place of H is often rough, above all where it was found with X-rays, which hardly see H and put it too near the atom that it is bonded to.", "Measured: volume 10.64 Å³/atom (293 K, diffraction)."], "structure": {"cell": {"a": 6.613, "b": 7.784, "c": 14.592, "alpha": 87.15, "beta": 80.4, "gamma": 72.78}, "sites": [["C", "2i", 0.0799, 0.4368, 0.21], ["C", "2i", 0.0921, 0.609, 0.1868], ["C", "2i", 0.1005, 0.3729, 0.2997], ["C", "2i", 0.1208, 0.721, 0.251], ["C", "2i", 0.1276, 0.482, 0.3662], ["C", "2i", 0.1351, 0.6542, 0.3404], ["C", "2i", 0.3442, 0.7707, 0.6627], ["C", "2i", 0.3441, 0.9366, 0.6235], ["C", "2i", 0.3716, 0.7362, 0.7548], ["C", "2i", 0.3755, 0.0643, 0.678], ["C", "2i", 0.4017, 0.8682, 0.8071], ["C", "2i", 0.4063, 0.0343, 0.7702], ["H", "2i", 0.0844, 0.3272, 0.9206], ["H", "2i", 0.0537, 0.3532, 0.1585], ["H", "2i", 0.0802, 0.8039, 0.0839], ["H", "2i", 0.0944, 0.2378, 0.3181], ["H", "2i", 0.1285, 0.8558, 0.2331], ["H", "2i", 0.1431, 0.4354, 0.4364], ["H", "2i", 0.1771, 0.5905, 0.0427], ["H", "2i", 0.3204, 0.9661, 0.5522], ["H", "2i", 0.3246, 0.6671, 0.6214], ["H", "2i", 0.3202, 0.9103, 0.9518], ["H", "2i", 0.3725, 0.6064, 0.7857], ["H", "2i", 0.4333, 0.1371, 0.8102], ["H", "2i", 0.4182, 0.1528, 0.0868], ["H", "2i", 0.4421, 0.6962, 0.9197], ["O", "2i", 0.1483, 0.7187, 0.4913], ["O", "2i", 0.1714, 0.9221, 0.3867], ["O", "2i", 0.3536, 0.2643, 0.5552], ["O", "2i", 0.4004, 0.3521, 0.6864], ["N", "2i", 0.0651, 0.6748, 0.0933], ["N", "2i", 0.1532, 0.7733, 0.4111], ["N", "2i", 0.3764, 0.2392, 0.6369], ["N", "2i", 0.4376, 0.8274, 0.9026], ["Cl", "2i", 0.1531, 0.0584, 0.0738], ["Cl", "2i", 0.3523, 0.4166, 0.9343]], "relaxed_in": "r²SCAN+rVV10", "before_relaxation": {"source": "a measured one from the Crystallography Open Database", "space_group": "P-1", "cell": {"a": 6.994, "b": 7.861, "c": 14.671, "alpha": 87.08, "beta": 81.81, "gamma": 73.6}, "sites": [["C", "2i", 0.0814, 0.439, 0.2083], ["C", "2i", 0.0868, 0.6109, 0.1858], ["C", "2i", 0.1059, 0.3762, 0.2968], ["C", "2i", 0.1145, 0.7222, 0.2498], ["C", "2i", 0.1322, 0.4832, 0.3633], ["C", "2i", 0.1344, 0.6548, 0.3377], ["C", "2i", 0.3418, 0.7752, 0.667], ["C", "2i", 0.3418, 0.9389, 0.6276], ["C", "2i", 0.373, 0.739, 0.7578], ["C", "2i", 0.3749, 0.0637, 0.6818], ["C", "2i", 0.4053, 0.8682, 0.8094], ["C", "2i", 0.408, 0.0332, 0.7727], ["H", "2i", 0.057, 0.33, 0.919], ["H", "2i", 0.0615, 0.3667, 0.1644], ["H", "2i", 0.065, 0.782, 0.082], ["H", "2i", 0.1046, 0.2602, 0.3119], ["H", "2i", 0.1194, 0.8373, 0.2343], ["H", "2i", 0.1479, 0.4414, 0.423], ["H", "2i", 0.153, 0.599, 0.052], ["H", "2i", 0.3202, 0.9641, 0.5667], ["H", "2i", 0.3206, 0.6885, 0.632], ["H", "2i", 0.345, 0.906, 0.943], ["H", "2i", 0.3723, 0.6288, 0.7839], ["H", "2i", 0.431, 0.1195, 0.8074], ["H", "2i", 0.443, 0.154, 0.09], ["H", "2i", 0.459, 0.72, 0.922], ["O", "2i", 0.1531, 0.7192, 0.4873], ["O", "2i", 0.1745, 0.9197, 0.3842], ["O", "2i", 0.3461, 0.2649, 0.5601], ["O", "2i", 0.4024, 0.349, 0.6888], ["N", "2i", 0.0575, 0.6777, 0.0924], ["N", "2i", 0.1556, 0.7741, 0.4081], ["N", "2i", 0.3741, 0.2388, 0.6405], ["N", "2i", 0.4435, 0.8267, 0.905], ["Cl", "2i", 0.1666, 0.0502, 0.0721], ["Cl", "2i", 0.3359, 0.4249, 0.9387]]}}, "notes_on_the_results": {"notes": ["DFT reaches this structure both by itself and after a learned potential has taken the relaxation's first steps. No distortion of lower symmetry was looked for, except any that an order of spins or orbitals brings, so the crystal may be unstable against one.", "Its volume ends 8% smaller than in the measured structure from which it began. The calculation leaves out thermal and zero-point expansion.", "The strongest bonds, judged by their lengths, form separate C₆H₇O₂N₂ groups and single Cl atoms, and the shortest contact between those is H–Cl at 2.09 Å. Between atoms other than H it is O–N at 2.85 Å.", "Another structure of this formula, a measured one (COD 2010778) in space group P-1 too, made of separate Cl and C₆H₇O₂N₂ groups whose atoms are bonded differently, lies 209 meV per atom below the crystal. That structure has a formation energy of −0.422 eV per atom and 10.2 Å³ per atom, and is listed with 36 atoms in its primitive cell. On its own mesh of k-points, that structure's gap is 3.2 eV in r²SCAN+rVV10.", "No moments survive from a start with parallel spins.", "The band gap is indirect, from the zone-boundary point k = (0.5, 0.5, 0.5) to the zone-boundary point k = (0.5, 0, 0). The least direct gap lies at a point near k = (0.3, 0.3, 0.58). Here k is in the reciprocal axes of the conventional cell."]}, "run_times": {"relaxation_and_ground_state": ["The learned potential PET-MAD, first guess at the structure, which DFT may not use (72 atoms): 42 s on 4 vCPUs (AMD EPYC).", "r²SCAN+rVV10 single point, 2 runs (72 atoms, 18 k-points, spin-polarised): 12 to 34 s each on 16 vCPUs.", "r²SCAN+rVV10 relaxation, 5 runs (72 atoms): from 20 s (18 k-points, 2 steps) to 51 s (60 k-points, 2 steps) on 16 vCPUs (Intel Xeon), summing to 2.9 min.", "r²SCAN+rVV10 single point with band energies, 2 runs (72 atoms, 18 k-points): 12 s (bands at 52 k-points) and 18 s (bands at 83 k-points) on 16 vCPUs (AMD EPYC).", "Together these used 70 vCPU-minutes."]}}